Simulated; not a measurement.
{"formula": "Sc5Ga2Sb", "space_group": "I4/mcm", "property": "orbital make-up of the electronic states", "method": {"name": "r²SCAN, with Löwdin's projections of the states", "program": "our DFT code", "known_error": "In our tests on 61 crystals, our DFT code and VASP agreed within 0.05 eV on a centre and 1 point on a share nine times in ten, but another choice of orbitals often changes a share by 10 to 60% of itself, and typically moves a centre by 0.1 eV, or by 0.3 for an early metal's d and 0.7 for a metal's p."}, "notes": ["Our DFT code projects the states on free atoms' orbitals, made orthogonal by Löwdin's method, and our own script averages over energy, so counts and shares are approximate.", "A shell's centre is the mean energy of the middle 80% of its filled states, over all its element's atoms, and its marks are the means around their 10% and 90% points. Its count includes its share of the bonds, so a formally empty shell has one too.", "Energies are from the Fermi level, and states are counted down to −17 eV. A shell may have gaps between its marks, so its centre is a mean and needn't be a level. Weight in a distant band can pull a mark far out, and the centre too.", "Densities of states are of both spins, and are converged to about 5%, except beside narrow peaks and in dips. Those at the Fermi level are averaged over about 0.1 eV, so beside a steep edge they take in its tail.", "The rest of the states lies in shells that aren't named, such as most elements' outer s, or in no orbital, as between the atoms. Most metals' empty p shells aren't projected on, so their neighbours' counts and shares take in part of that weight.", "The d shell of Sc is wide enough to take in part of the neighbours' states, so its weight in the filled states and at the Fermi level can be too high.", "These states are calculated without spin–orbit coupling, which would split Sb 5p."], "caution": "The crystal's structure or ground state is in some doubt; see the notes after the results.", "structure": {"cell": {"a": 7.339, "c": 12.759}, "sites": [["Sc", "4c", 0, 0, 0], ["Sc", "16l", 0.161, 0.661, 0.1447], ["Ga", "8h", 0.368, 0.868, 0], ["Sb", "4a", 0, 0, 0.25]], "relaxed_in": "r²SCAN", "starting_structure": "a calculated one from the Alexandria database"}, "values": {"filled_shells": {"Sc 3d": {"electrons_per_atom": 1.8, "centre_eV": -1.46, "lower_mark_eV": -4.8, "upper_mark_eV": -0.2}, "Ga 4s": {"electrons_per_atom": 1.2, "centre_eV": -6.5, "lower_mark_eV": -7.9, "upper_mark_eV": -3.7}, "Ga 4p": {"electrons_per_atom": 2.8, "centre_eV": -1.99, "lower_mark_eV": -5.1, "upper_mark_eV": -0.8}, "Sb 5s": {"electrons_per_atom": 1.5, "centre_eV": -10.21, "lower_mark_eV": -10.4, "upper_mark_eV": -8.3}, "Sb 5p": {"electrons_per_atom": 4.0, "centre_eV": -3.44, "lower_mark_eV": -4.4, "upper_mark_eV": -1.7}}, "states_at_the_fermi_level_per_eV_per_atom": 0.83, "mean_states_per_eV_per_atom_in_ranges_from_the_fermi_level": {"−1.5 to 0 eV": 0.77, "−0.3 to 0 eV": 0.79, "0 to 0.3 eV": 0.94, "0 to 1.5 eV": 0.88}, "shares_at_the_fermi_level_percent": {"Sc 3d": 86, "Ga 4p": 6, "Sb 5p": 1, "the rest": 8}, "states_at_the_fermi_level_per_eV_per_atom_of_its_element": {"Sc 3d": 1.13, "Ga 4s": 0.01, "Ga 4p": 0.19, "Sb 5s": 0.004, "Sb 5p": 0.042}}, "ground_state": {"method": "r²SCAN", "program": "our DFT code", "energy_above_hull_meV_per_atom": 9, "magnetic_order": "ferromagnetic"}, "notes_on_the_results": {"notes": ["Within 1.5 eV of the Fermi level the density of states, per eV and atom and averaged over about 0.1 eV, is highest (1.31) at +0.55 eV. It stays above half of that from −0.38 to +0.97 eV. Within 1.5 eV of the Fermi level it is lowest (0.45) at −0.60 eV.", "The remaining notes are on the crystal's structure and ground state.", "DFT often gives a metal weak moments that the real one lacks, so this one's may not be real."]}, "run_times": {"this_property": ["Our DFT code, r²SCAN single point with density of states (16 atoms, 6×6×6 k-mesh, 11×11×11 k-mesh for the density of states, spin-polarised): 78 s on 16 vCPUs (AMD EPYC)."]}}